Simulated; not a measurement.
{"series": "Core levels after adsorption of Ta(NMe2)5 on bare oxides", "what_changes": "the oxide", "about": "These values are gathered from the members' own records, and the series may have further members that aren't given here. A pair of members is compared in the methods that have both. The methods disagree on it if two put it in opposite orders, each by more than any stated margin, and it's otherwise too close to tell if one is within that margin. Signs are counted likewise. A percentage is null where the mean size is within the margin. Agreement between methods doesn't show that they're right.", "quantities": [{"quantity": "Ta 4f7/2 binding energy from the clean face's vacuum level, in eV", "methods_and_checks": ["Plane-wave PAW DFT in VASP 6.6.1, as the difference of total energies with and without a core hole, corrected on a surface for the hole's periodic images. Each functional takes the same structure, which r²SCAN+rVV10 in our DFT code relaxed, mostly from a learned potential's proposal. Each element's binding energies are tied to one measured line, so the functionals' agreement on their size shows little, and it's their changes between members that test them. The runs have a frozen core, and on our test molecules r²SCAN's 2p shifts of Al, Si, P and S were on average 6 to 7% larger than all-electron PySCF's, by up to 0.6 eV, and some metals' were off by as large a share or more. A small shift whose initial- and final-state parts nearly cancel can be off by a larger one. A member with unlike atoms of an element gives the sort that its note names. Unless the quantity names an element, that atom can be of another element from one member to the next, as the one that binds comes first. Outside metals each face has its own zero, its vacuum level, so a change of binding energy between faces includes that of their potentials, and spectra wouldn't show it as it stands. Members can differ in their site and coverage, and their own records have the known errors."], "members": [{"member": "bare α-Al₂O₃(0001)", "note": "4f7/2 of Ta in Ta(NMe2)5, bonded to 5 N; its own record has a doubt; its sort is unchecked against measurements", "r²SCAN": 30.73, "HSE06": 30.75, "PBEsol": 30.25}, {"member": "bare monoclinic ZrO₂(-111)", "note": "4f7/2 of Ta in Ta(NMe2)5, bonded to 5 N, and to O of the surface; its own record has a doubt; its sort is unchecked against measurements", "r²SCAN": 30.22, "HSE06": 30.22, "PBEsol": 29.69}, {"member": "bare monoclinic HfO₂(-111)", "note": "4f7/2 of Ta in Ta(NMe2)5, bonded to 5 N, and to O of the surface; its own record has a doubt; its sort is unchecked against measurements", "r²SCAN": 30.39, "HSE06": 30.38, "PBEsol": 29.86}], "agreement": {"margin": 0.1, "all methods": {"on_each_member's_sign": {"agree": 3, "disagree": 0}, "on_each_pair's_order": {"agree": 3, "disagree": 0}}, "HSE06 against r²SCAN": {"on_each_member's_sign": {"agree": 3, "disagree": 0}, "on_each_pair's_order": {"agree": 3, "disagree": 0}, "mean_difference": 0.00333, "mean_absolute_difference_as_percent_of_the_mean_size": 0.0, "mean_absolute_difference_in_changes_between_members_as_percent_of_their_mean_size": 5.9}, "PBEsol against r²SCAN": {"on_each_member's_sign": {"agree": 3, "disagree": 0}, "on_each_pair's_order": {"agree": 3, "disagree": 0}, "mean_difference": -0.513, "mean_absolute_difference_as_percent_of_the_mean_size": 1.7, "mean_absolute_difference_in_changes_between_members_as_percent_of_their_mean_size": 9.8}}}, {"quantity": "shift from free Ta(NMe2)5's Ta bonded to 5 N, in eV", "methods_and_checks": ["Plane-wave PAW DFT in VASP 6.6.1, as the difference of total energies with and without a core hole, corrected on a surface for the hole's periodic images. Each functional takes the same structure, which r²SCAN+rVV10 in our DFT code relaxed, mostly from a learned potential's proposal. Each element's binding energies are tied to one measured line, so the functionals' agreement on their size shows little, and it's their changes between members that test them. The runs have a frozen core, and on our test molecules r²SCAN's 2p shifts of Al, Si, P and S were on average 6 to 7% larger than all-electron PySCF's, by up to 0.6 eV, and some metals' were off by as large a share or more. A small shift whose initial- and final-state parts nearly cancel can be off by a larger one. A member with unlike atoms of an element gives the sort that its note names. Unless the quantity names an element, that atom can be of another element from one member to the next, as the one that binds comes first. Outside metals each face has its own zero, its vacuum level, so a change of binding energy between faces includes that of their potentials, and spectra wouldn't show it as it stands. Members can differ in their site and coverage, and their own records have the known errors."], "members": [{"member": "bare α-Al₂O₃(0001)", "note": "4f7/2 of Ta in Ta(NMe2)5, bonded to 5 N; counted from free Ta(NMe2)5's Ta bonded to 5 N; its own record has a doubt; its sort is unchecked against measurements", "r²SCAN": 1.35, "HSE06": 1.41, "PBEsol": 1.35}, {"member": "bare monoclinic ZrO₂(-111)", "note": "4f7/2 of Ta in Ta(NMe2)5, bonded to 5 N, and to O of the surface; counted from free Ta(NMe2)5's Ta bonded to 5 N; its own record has a doubt; its sort is unchecked against measurements", "r²SCAN": 0.84, "HSE06": 0.88, "PBEsol": 0.8}, {"member": "bare monoclinic HfO₂(-111)", "note": "4f7/2 of Ta in Ta(NMe2)5, bonded to 5 N, and to O of the surface; counted from free Ta(NMe2)5's Ta bonded to 5 N; its own record has a doubt; its sort is unchecked against measurements", "r²SCAN": 1.01, "HSE06": 1.04}]}, {"quantity": "N 1s binding energy from the clean face's vacuum level, in eV", "methods_and_checks": ["Plane-wave PAW DFT in VASP 6.6.1, as the difference of total energies with and without a core hole, corrected on a surface for the hole's periodic images. Each functional takes the same structure, which r²SCAN+rVV10 in our DFT code relaxed, mostly from a learned potential's proposal. Each element's binding energies are tied to one measured line, so the functionals' agreement on their size shows little, and it's their changes between members that test them. The runs have a frozen core, and on our test molecules r²SCAN's 2p shifts of Al, Si, P and S were on average 6 to 7% larger than all-electron PySCF's, by up to 0.6 eV, and some metals' were off by as large a share or more. A small shift whose initial- and final-state parts nearly cancel can be off by a larger one. A member with unlike atoms of an element gives the sort that its note names. Unless the quantity names an element, that atom can be of another element from one member to the next, as the one that binds comes first. Outside metals each face has its own zero, its vacuum level, so a change of binding energy between faces includes that of their potentials, and spectra wouldn't show it as it stands. Members can differ in their site and coverage, and their own records have the known errors."], "members": [{"member": "bare α-Al₂O₃(0001)", "note": "1s of N in Ta(NMe2)5, bonded to 2 C and Ta, and to Al of the surface; the mean of 1 at 403.42 and 1 at 404.27 in r²SCAN; its own record has a doubt; its sort is unchecked against measurements", "r²SCAN": 403.85, "HSE06": 403.95, "PBEsol": 404.0}, {"member": "bare monoclinic ZrO₂(-111)", "note": "1s of N in Ta(NMe2)5, bonded to 2 C and Ta, and to Zr of the surface; its own record has a doubt; its sort is unchecked against measurements", "r²SCAN": 402.64, "HSE06": 402.73, "PBEsol": 402.8}, {"member": "bare monoclinic HfO₂(-111)", "note": "1s of N in Ta(NMe2)5, bonded to 2 C and Ta, and to Hf of the surface; its own record has a doubt; its sort is unchecked against measurements", "r²SCAN": 402.83, "HSE06": 402.91, "PBEsol": 402.98}], "agreement": {"margin": 0.1, "all methods": {"on_each_member's_sign": {"agree": 3, "disagree": 0}, "on_each_pair's_order": {"agree": 3, "disagree": 0}}, "HSE06 against r²SCAN": {"on_each_member's_sign": {"agree": 3, "disagree": 0}, "on_each_pair's_order": {"agree": 3, "disagree": 0}, "mean_difference": 0.09, "mean_absolute_difference_as_percent_of_the_mean_size": 0.0, "mean_absolute_difference_in_changes_between_members_as_percent_of_their_mean_size": 1.7}, "PBEsol against r²SCAN": {"on_each_member's_sign": {"agree": 3, "disagree": 0}, "on_each_pair's_order": {"agree": 3, "disagree": 0}, "mean_difference": 0.153, "mean_absolute_difference_as_percent_of_the_mean_size": 0.0, "mean_absolute_difference_in_changes_between_members_as_percent_of_their_mean_size": 0.8}}}, {"quantity": "shift from free Ta(NMe2)5's N bonded to 2 C and Ta, in eV", "methods_and_checks": ["Plane-wave PAW DFT in VASP 6.6.1, as the difference of total energies with and without a core hole, corrected on a surface for the hole's periodic images. Each functional takes the same structure, which r²SCAN+rVV10 in our DFT code relaxed, mostly from a learned potential's proposal. Each element's binding energies are tied to one measured line, so the functionals' agreement on their size shows little, and it's their changes between members that test them. The runs have a frozen core, and on our test molecules r²SCAN's 2p shifts of Al, Si, P and S were on average 6 to 7% larger than all-electron PySCF's, by up to 0.6 eV, and some metals' were off by as large a share or more. A small shift whose initial- and final-state parts nearly cancel can be off by a larger one. A member with unlike atoms of an element gives the sort that its note names. Unless the quantity names an element, that atom can be of another element from one member to the next, as the one that binds comes first. Outside metals each face has its own zero, its vacuum level, so a change of binding energy between faces includes that of their potentials, and spectra wouldn't show it as it stands. Members can differ in their site and coverage, and their own records have the known errors."], "members": [{"member": "bare α-Al₂O₃(0001)", "note": "1s of N in Ta(NMe2)5, bonded to 2 C and Ta, and to Al of the surface; the mean of 1 at 0.54 and 1 at 1.39 in r²SCAN; counted from free Ta(NMe2)5's N bonded to 2 C and Ta (the mean of 5 such atoms, at 402.88 eV in r²SCAN, which lie from 402.74 to 403.32); its own record has a doubt; its sort is unchecked against measurements", "HSE06": 1.01, "PBEsol": 0.95}, {"member": "bare monoclinic ZrO₂(-111)", "note": "1s of N in Ta(NMe2)5, bonded to 2 C and Ta, and to Zr of the surface; counted from free Ta(NMe2)5's N bonded to 2 C and Ta (the mean of 5 such atoms, at 402.88 eV in r²SCAN, which lie from 402.74 to 403.32); its own record has a doubt; its sort is unchecked against measurements", "HSE06": -0.22, "PBEsol": -0.25}, {"member": "bare monoclinic HfO₂(-111)", "note": "1s of N in Ta(NMe2)5, bonded to 2 C and Ta, and to Hf of the surface; counted from free Ta(NMe2)5's N bonded to 2 C and Ta (the mean of 5 such atoms, at 402.88 eV in r²SCAN, which lie from 402.74 to 403.32); its own record has a doubt; its sort is unchecked against measurements", "HSE06": -0.03, "PBEsol": -0.07}]}, {"quantity": "C 1s binding energy from the clean face's vacuum level, in eV", "methods_and_checks": ["Plane-wave PAW DFT in VASP 6.6.1, as the difference of total energies with and without a core hole, corrected on a surface for the hole's periodic images. Each functional takes the same structure, which r²SCAN+rVV10 in our DFT code relaxed, mostly from a learned potential's proposal. Each element's binding energies are tied to one measured line, so the functionals' agreement on their size shows little, and it's their changes between members that test them. The runs have a frozen core, and on our test molecules r²SCAN's 2p shifts of Al, Si, P and S were on average 6 to 7% larger than all-electron PySCF's, by up to 0.6 eV, and some metals' were off by as large a share or more. A small shift whose initial- and final-state parts nearly cancel can be off by a larger one. A member with unlike atoms of an element gives the sort that its note names. Unless the quantity names an element, that atom can be of another element from one member to the next, as the one that binds comes first. Outside metals each face has its own zero, its vacuum level, so a change of binding energy between faces includes that of their potentials, and spectra wouldn't show it as it stands. Members can differ in their site and coverage, and their own records have the known errors."], "members": [{"member": "bare α-Al₂O₃(0001)", "note": "1s of C in Ta(NMe2)5, bonded to 3 H and N; the mean of 2 at 290.37 and 8 at 290.63 in r²SCAN; its own record has a doubt; its sort is unchecked against measurements", "r²SCAN": 290.58, "HSE06": 290.62, "PBEsol": 290.56}, {"member": "bare monoclinic ZrO₂(-111)", "note": "1s of C in Ta(NMe2)5, bonded to 3 H and N; the mean of 9 at 290.31 and 1 at 290.76 in r²SCAN; its own record has a doubt; its sort is unchecked against measurements", "r²SCAN": 290.35, "HSE06": 290.4, "PBEsol": 290.31}, {"member": "bare monoclinic HfO₂(-111)", "note": "1s of C in Ta(NMe2)5, bonded to 3 H and N; the mean of 9 at 290.80 and 1 at 290.89 in r²SCAN; its own record has a doubt; its sort is unchecked against measurements", "r²SCAN": 290.81, "HSE06": 290.83, "PBEsol": 290.78}], "agreement": {"margin": 0.1, "all methods": {"on_each_member's_sign": {"agree": 3, "disagree": 0}, "on_each_pair's_order": {"agree": 3, "disagree": 0}}, "HSE06 against r²SCAN": {"on_each_member's_sign": {"agree": 3, "disagree": 0}, "on_each_pair's_order": {"agree": 3, "disagree": 0}, "mean_difference": 0.0367, "mean_absolute_difference_as_percent_of_the_mean_size": 0.0, "mean_absolute_difference_in_changes_between_members_as_percent_of_their_mean_size": 6.5}, "PBEsol against r²SCAN": {"on_each_member's_sign": {"agree": 3, "disagree": 0}, "on_each_pair's_order": {"agree": 3, "disagree": 0}, "mean_difference": -0.03, "mean_absolute_difference_as_percent_of_the_mean_size": 0.0, "mean_absolute_difference_in_changes_between_members_as_percent_of_their_mean_size": 4.3}}}, {"quantity": "shift from free Ta(NMe2)5's C bonded to 3 H and N, in eV", "methods_and_checks": ["Plane-wave PAW DFT in VASP 6.6.1, as the difference of total energies with and without a core hole, corrected on a surface for the hole's periodic images. Each functional takes the same structure, which r²SCAN+rVV10 in our DFT code relaxed, mostly from a learned potential's proposal. Each element's binding energies are tied to one measured line, so the functionals' agreement on their size shows little, and it's their changes between members that test them. The runs have a frozen core, and on our test molecules r²SCAN's 2p shifts of Al, Si, P and S were on average 6 to 7% larger than all-electron PySCF's, by up to 0.6 eV, and some metals' were off by as large a share or more. A small shift whose initial- and final-state parts nearly cancel can be off by a larger one. A member with unlike atoms of an element gives the sort that its note names. Unless the quantity names an element, that atom can be of another element from one member to the next, as the one that binds comes first. Outside metals each face has its own zero, its vacuum level, so a change of binding energy between faces includes that of their potentials, and spectra wouldn't show it as it stands. Members can differ in their site and coverage, and their own records have the known errors."], "members": [{"member": "bare α-Al₂O₃(0001)", "note": "1s of C in Ta(NMe2)5, bonded to 3 H and N; the mean of 2 at -0.30 and 8 at -0.04 in r²SCAN; counted from free Ta(NMe2)5's C bonded to 3 H and N; its own record has a doubt; its sort is unchecked against measurements", "r²SCAN": -0.09, "HSE06": -0.07, "PBEsol": -0.09}, {"member": "bare monoclinic ZrO₂(-111)", "note": "1s of C in Ta(NMe2)5, bonded to 3 H and N; the mean of 9 at -0.36 and 1 at 0.09 in r²SCAN; counted from free Ta(NMe2)5's C bonded to 3 H and N; its own record has a doubt; its sort is unchecked against measurements", "r²SCAN": -0.32, "HSE06": -0.29, "PBEsol": -0.34}, {"member": "bare monoclinic HfO₂(-111)", "note": "1s of C in Ta(NMe2)5, bonded to 3 H and N; the mean of 9 at 0.13 and 1 at 0.22 in r²SCAN; counted from free Ta(NMe2)5's C bonded to 3 H and N; its own record has a doubt; its sort is unchecked against measurements", "PBEsol": 0.13}]}, {"quantity": "shift from the substrate's own line, of a surface atom that the species has changed, in eV", "methods_and_checks": ["Plane-wave PAW DFT in VASP 6.6.1, as the difference of total energies with and without a core hole, corrected on a surface for the hole's periodic images. Each functional takes the same structure, which r²SCAN+rVV10 in our DFT code relaxed, mostly from a learned potential's proposal. Each element's binding energies are tied to one measured line, so the functionals' agreement on their size shows little, and it's their changes between members that test them. The runs have a frozen core, and on our test molecules r²SCAN's 2p shifts of Al, Si, P and S were on average 6 to 7% larger than all-electron PySCF's, by up to 0.6 eV, and some metals' were off by as large a share or more. A small shift whose initial- and final-state parts nearly cancel can be off by a larger one. A member with unlike atoms of an element gives the sort that its note names. Unless the quantity names an element, that atom can be of another element from one member to the next, as the one that binds comes first. Outside metals each face has its own zero, its vacuum level, so a change of binding energy between faces includes that of their potentials, and spectra wouldn't show it as it stands. Members can differ in their site and coverage, and their own records have the known errors."], "members": [{"member": "bare α-Al₂O₃(0001)", "note": "2p3/2 of surface Al bonded to 3 O, and to N of the species; the mean of 1 at -1.06 and 1 at -0.68 in r²SCAN; its own record has a doubt; its sort is unchecked against measurements", "r²SCAN": -0.87, "HSE06": -0.81, "PBEsol": -0.75}, {"member": "bare monoclinic ZrO₂(-111)", "note": "3d5/2 of surface Zr bonded to 6 O, and to N of the species; its own record has a doubt; its sort is unchecked against measurements", "r²SCAN": -0.16, "HSE06": -0.16, "PBEsol": -0.17}, {"member": "bare monoclinic HfO₂(-111)", "note": "4f7/2 of surface Hf bonded to 6 O, and to N of the species; its own record has a doubt; its sort is unchecked against measurements", "r²SCAN": -0.12, "HSE06": -0.1, "PBEsol": -0.12}], "agreement": {"margin": 0.1, "all methods": {"on_each_member's_sign": {"agree": 2, "disagree": 0, "too_close_to_tell": 1}, "on_each_pair's_order": {"agree": 2, "disagree": 0, "too_close_to_tell": 1}}, "HSE06 against r²SCAN": {"on_each_member's_sign": {"agree": 2, "disagree": 0, "too_close_to_tell": 1}, "on_each_pair's_order": {"agree": 2, "disagree": 0, "too_close_to_tell": 1}, "mean_difference": 0.0267, "mean_absolute_difference_as_percent_of_the_mean_size": 7.0, "mean_absolute_difference_in_changes_between_members_as_percent_of_their_mean_size": 8.0}, "PBEsol against r²SCAN": {"on_each_member's_sign": {"agree": 3, "disagree": 0}, "on_each_pair's_order": {"agree": 2, "disagree": 0, "too_close_to_tell": 1}, "mean_difference": 0.0367, "mean_absolute_difference_as_percent_of_the_mean_size": 11.3, "mean_absolute_difference_in_changes_between_members_as_percent_of_their_mean_size": 17.3}}}]}